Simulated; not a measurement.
{"formula": "C10H6Cl4GaNSe2", "space_group": "P-1", "property": "spin–orbit splittings at the band edges", "method": {"name": "r²SCAN with spin–orbit coupling", "program": "dft", "known_error": "In our tests on 11 semiconductors with no atom heavier than tellurium, r²SCAN's split-off energies were typically 5% under the measured ones (in Carrier and Wei, arXiv:cond-mat/0403409), while its gaps are usually too narrow, and its spin splittings have had only one test against measurement (Sakano et al., arXiv:1205.3005)."}, "notes": ["The bands, and so the gap, were made self-consistent with spin–orbit coupling, with no atom moved.", "The crystal has an inversion, which with time reversal keeps every level twofold, so no band's spins are split.", "Coordinates of k are in the reciprocal axes of the conventional cell."], "caution": "The crystal's structure or ground state is in some doubt; see the notes after the results.", "structure": {"cell": {"a": 7.485, "b": 9.76, "c": 10.176, "alpha": 100.22, "beta": 104.69, "gamma": 94.38}, "sites": [["N", "2i", 0.0676, 0.3714, 0.4894], ["H", "2i", 0.0676, 0.8969, 0.1907], ["H", "2i", 0.2052, 0.6827, 0.2299], ["H", "2i", 0.2668, 0.326, 0.7233], ["H", "2i", 0.3878, 0.6667, 0.465], ["H", "2i", 0.3953, 0.1047, 0.7549], ["H", "2i", 0.438, 0.8674, 0.6615], ["Ga", "2i", 0.3769, 0.2928, 0.091], ["C", "2i", 0.1037, 0.1359, 0.3874], ["C", "2i", 0.136, 0.2518, 0.503], ["C", "2i", 0.1495, 0.8919, 0.2938], ["C", "2i", 0.1767, 0.0083, 0.4043], ["C", "2i", 0.2251, 0.771, 0.3156], ["C", "2i", 0.2433, 0.2375, 0.6374], ["C", "2i", 0.2823, -0.001, 0.54], ["C", "2i", 0.3125, 0.1155, 0.6538], ["C", "2i", 0.3285, 0.7621, 0.4486], ["C", "2i", 0.3562, 0.874, 0.5589], ["Se", "2i", 0.0384, 0.8359, 0.7804], ["Se", "2i", 0.0691, 0.6122, 0.6741], ["Cl", "2i", 0.1239, 0.3562, 0.974], ["Cl", "2i", 0.3244, 0.0673, 0.0864], ["Cl", "2i", 0.3833, 0.677, 0.9907], ["Cl", "2i", 0.4412, 0.4148, 0.3039]], "relaxed_in": "r²SCAN+rVV10", "starting_structure": "a measured one from the Crystallography Open Database"}, "values": {"r²SCAN_gap_without_the_coupling_eV": 1.25, "r²SCAN_gap_with_the_coupling_eV": 1.25, "valence_top_at": "Γ", "conduction_bottom_at": "zone-boundary point k = (0.5, 0.5, −0.5)", "valence_spin_splitting_meV": 0, "valence_spin_splitting_coefficient_α_eV_Å": 0, "conduction_spin_splitting_meV": 0, "conduction_spin_splitting_coefficient_α_eV_Å": 0}, "ground_state": {"method": "r²SCAN+rVV10", "program": "dft", "energy_above_hull_meV_per_atom": 221, "magnetic_order": "none"}, "notes_on_the_results": {"notes": ["Without the coupling, neither edge is a threefold level that lies clear of the other bands, so no split-off energy is given.", "The remaining notes are on the crystal's structure and ground state.", "Its volume ends 6% smaller than in the measured structure from which it began. The calculation leaves out thermal and zero-point expansion.", "In our tests on crystals of molecules, so narrow a gap in r²SCAN+rVV10 was typically 25 to 40% narrower than HSE06's, which may itself be too narrow."]}, "run_times": {"this_property": ["r²SCAN single point, 2 runs (48 atoms): 23 s (18 k-points) and 40 s (60 k-points) on 16 vCPUs (Intel Xeon).", "r²SCAN single point with band energies, 3 runs (48 atoms, 18 k-points): from 12 s (bands at 15 k-points) to 46 s (bands at 52 k-points) on 16 vCPUs, summing to 88 s.", "r²SCAN+SOC single point with band energies (48 atoms, 18 k-points, with a search for the band edges over many further k-points): 33 s on 16 vCPUs (AMD EPYC).", "Together these used 49 vCPU-minutes."]}}